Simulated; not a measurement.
{"film": "amorphous GeS₂", "gas": "CO", "method": "Plane-wave PAW DFT in VASP 6.6.1, at Γ, in fixed periodic cells with one neutral molecule or atom of the gas. The learned potential PET-MAD-S 1.6, with D3, proposed the sites and paths, and chose the optimiser's steps. Any structure here was then relaxed on r²SCAN+rVV10's own forces, with a cutoff of 400 eV and VASP's standard PAW datasets for most non-metals. Those settings also gave the vibrations, and leave multiple bonds such as N₂'s about 1% too long. Energies are single points at those structures, with more accurate datasets and a cutoff of 600 eV, in r²SCAN+rVV10, rev-vdW-DF2, PBE0-D3(BJ) and r²SCAN. The last lacks long-range dispersion, and any of them may prefer another site or path than the first's. Spin is assumed to be absent. Energies have no zero-point or thermal term, unless they say so.", "cells": "The film is modelled by 6 periodic cells, with no surface, which were chosen from 10 for a low energy and a wide gap. First a learned NEP potential quenched them from the melt at a median of about 0.5 K/ps under 0.3 GPa, and the learned PET-MAD-S 1.6 annealed those. r²SCAN, in an earlier build of our DFT code, then aged each by keeping whichever of over 100 local disturbances lowered it, and r²SCAN+rVV10 relaxed it to zero stress. This case tried 5 of them, with their atoms relaxed again in VASP.", "check_against_measurements": "This case has no verdict of its own. r²SCAN+rVV10's medians, with zero-point energy, were compared with measurements by marks that were set beforehand. For He, Ne, H₂, O₂, Ar and N₂ in plain, melt-quenched amorphous SiO₂ they're 0.07 eV from silica glass's heats of solution on average, and five bind too strongly. That passes the mark of 0.1 eV, but is 64% of their mean size, so it shows little more than that they're small. SiO₂ of ordinary density that was built by bond switching does the same.", "known_errors": "These are in r²SCAN+rVV10, with percentages of the values' mean size. A case's cells scatter by 0.12 eV (33%) on average, as a standard deviation, so a median of five is itself rough. In cells of 22 films, nearly all of light elements, eight k-points, relaxing at the final settings, or single points in a second code (our DFT code) each moved the value by at most 0.006 eV (under 2%) on average, as did eight copies of the cell with one molecule, in the learned potential. A harder search from another seed found a site more than 0.05 eV lower in 1 of 30 cells, by 0.38 eV (57% of that one).", "film_alone": {"atoms_in_a_cell": {"Ge": 34, "S": 68}, "density_g_per_cm3": 2.72, "median_gap_at_Γ_eV": {"r²SCAN+rVV10": 1.5, "rev-vdW-DF2": 1.31, "PBE0-D3(BJ)": 2.79, "r²SCAN": 1.51}}, "definitions": "A cell's energy of solution is that of moving one molecule or atom from the vacuum to the lowest site found in that cell, and is negative where it binds. The gas has to stay whole, with no new covalent bond, though it may bind to a metal's ion, and H₂O, NH₃, HF and H₂ to any cation. The potential relaxed it from dozens of starts in each cell, and r²SCAN+rVV10 from the lowest few of those. A real film also has rare sites that cells so small lack, which could hold the first of a gas more tightly. The gas's vibrations are harmonic, with the film held. One whose force constant is negative or under 0.05 eV/Å² is listed as soft, and is raised to that wherever it's used. The film's strain energy is that of its atoms as they stand, with the gas taken away, minus the relaxed film's. Two of the film's atoms count as bonded up to 0.33 Å beyond their covalent radii's sum, but not a metal to a metal, Si or Ge, nor two cations that only share an edge. A bond is listed as broken or made only if their distance also changes by more than 0.5 Å.", "cells_with_a_value": 5, "free_gas_in_r²SCAN+rVV10": {"bonds_Å": [1.135], "wavenumbers_per_cm": [2190]}, "median_energy_of_solution_eV": {"r²SCAN+rVV10": -0.28, "rev-vdW-DF2": -0.26, "PBE0-D3(BJ)": -0.28, "r²SCAN": -0.08}, "methods_with_dispersion_agree": {"on_the_sign": true, "spread_eV": 0.02, "as_a_percent_of_r²SCAN+rVV10's": 7}, "r²SCAN+rVV10's_median_with_the_gas's_zero-point_energy_eV": -0.26, "by_cell": {"cell 1": {"energy_above_the_free_gas_eV": {"r²SCAN+rVV10": -0.31, "rev-vdW-DF2": -0.26, "PBE0-D3(BJ)": -0.25, "r²SCAN": -0.08}, "r²SCAN+rVV10": {"zero-point_energy_above_the_free_gas's_eV": 0.04, "gas's_wavenumbers_per_cm": [80, 90, 120, 230, 290, 2120], "gas's_bonds_Å": [1.14], "nearest_contacts_Å": "C···Ge 2.40, C···S 3.16, C···S 3.18, C···S 3.18, O···S 3.34, O···S 3.43", "gas's_Bader_charge": -0.07, "from_its_centre_to_the_untouched_film's_nearest_atom_Å": 2.98, "film's_largest_move_Å": "S 0.21", "film's_strain_energy_eV": 0.08, "film's_bonds_changed": "none", "gas's_atoms_from_its_centre_Å": "O 0.13 -0.46 -0.12; C -0.17 0.61 0.16", "film's_atoms_within_4_Å_of_that_centre": "Ge -1.26 2.55 -0.73; S 2.49 2.29 -0.07; S 0.83 1.29 3.10; S 0.03 -2.20 2.93; S -2.87 2.11 0.92; S 3.22 -1.50 1.02; S -2.13 -3.04 -0.09; S 0.47 -2.53 -2.71"}}, "cell 2": {"energy_above_the_free_gas_eV": {"r²SCAN+rVV10": -0.27, "rev-vdW-DF2": -0.25, "PBE0-D3(BJ)": -0.28, "r²SCAN": -0.04}, "r²SCAN+rVV10": {"zero-point_energy_above_the_free_gas's_eV": 0.03, "gas's_wavenumbers_per_cm": [50, 70, 70, 110, 150, 2170], "gas's_bonds_Å": [1.137], "nearest_contacts_Å": "C···S 3.17, O···S 3.25, C···S 3.27, O···S 3.41, O···S 3.42, O···Ge 3.47", "gas's_Bader_charge": -0.03, "from_its_centre_to_the_untouched_film's_nearest_atom_Å": 3.3, "film's_largest_move_Å": "S 0.09", "film's_strain_energy_eV": 0.01, "film's_bonds_changed": "none", "gas's_atoms_from_its_centre_Å": "O -0.10 -0.47 0.10; C 0.13 0.62 -0.14", "film's_atoms_within_4_Å_of_that_centre": "S 0.80 1.36 2.98; S 3.30 -0.75 -0.10; S -2.95 -1.56 1.19; S -2.83 -0.70 -2.06; S -0.51 2.48 -2.62; Ge -2.74 -2.53 -0.83; S -0.79 -3.62 -1.00"}}, "cell 3": {"energy_above_the_free_gas_eV": {"r²SCAN+rVV10": -0.15, "rev-vdW-DF2": -0.12, "PBE0-D3(BJ)": -0.2, "r²SCAN": 0.08}, "r²SCAN+rVV10": {"zero-point_energy_above_the_free_gas's_eV": 0.03, "gas's_wavenumbers_per_cm": [70, 80, 110, 130, 160, 2160], "gas's_bonds_Å": [1.138], "nearest_contacts_Å": "O···S 3.13, C···S 3.23, C···S 3.27, C···S 3.32, C···S 3.33, O···S 3.34", "gas's_Bader_charge": -0.06, "from_its_centre_to_the_untouched_film's_nearest_atom_Å": 3.04, "film's_largest_move_Å": "S 0.37", "film's_strain_energy_eV": 0.06, "film's_bonds_changed": "none", "gas's_atoms_from_its_centre_Å": "O 0.03 0.42 -0.25; C -0.04 -0.56 0.33", "film's_atoms_within_4_Å_of_that_centre": "S 2.30 0.49 2.44; S -2.49 -0.18 2.40; S 0.58 3.41 0.51; S 0.09 -0.09 -3.55; S 1.09 -3.07 -1.45; S -2.30 -1.92 -2.09; Ge 2.43 2.44 1.34; Ge -0.29 -2.21 -2.96; Ge -2.14 0.06 -3.17; S -2.82 1.79 -2.06; S -0.08 -3.14 2.42"}}, "cell 4": {"energy_above_the_free_gas_eV": {"r²SCAN+rVV10": -0.29, "rev-vdW-DF2": -0.3, "PBE0-D3(BJ)": -0.31, "r²SCAN": -0.1}, "r²SCAN+rVV10": {"zero-point_energy_above_the_free_gas's_eV": 0.02, "gas's_wavenumbers_per_cm": ["soft", 60, 60, 90, 100, 2180], "gas's_bonds_Å": [1.136], "nearest_contacts_Å": "O···S 3.42, C···S 3.44, O···S 3.54, C···S 3.60, C···Ge 3.63, C···S 3.71", "gas's_Bader_charge": -0.02, "from_its_centre_to_the_untouched_film's_nearest_atom_Å": 3.73, "film's_largest_move_Å": "S 0.04", "film's_strain_energy_eV": 0.0, "film's_bonds_changed": "none", "gas's_atoms_from_its_centre_Å": "O 0.09 0.47 -0.10; C -0.11 -0.63 0.13", "film's_atoms_within_4_Å_of_that_centre": "S 2.48 2.55 1.20; S -1.17 1.65 -3.19; S -2.29 -1.17 2.95"}}, "cell 5": {"energy_above_the_free_gas_eV": {"r²SCAN+rVV10": -0.28, "rev-vdW-DF2": -0.28, "PBE0-D3(BJ)": -0.3, "r²SCAN": -0.08}, "r²SCAN+rVV10": {"zero-point_energy_above_the_free_gas's_eV": 0.02, "gas's_wavenumbers_per_cm": ["soft", 40, 50, 70, 100, 2170], "gas's_bonds_Å": [1.137], "nearest_contacts_Å": "O···S 3.32, C···S 3.64, O···S 3.64, O···Ge 3.66, C···S 3.67, O···S 3.68", "gas's_Bader_charge": -0.02, "from_its_centre_to_the_untouched_film's_nearest_atom_Å": 3.59, "film's_largest_move_Å": "Ge 0.03", "film's_strain_energy_eV": 0.0, "film's_bonds_changed": "none", "gas's_atoms_from_its_centre_Å": "O -0.05 -0.37 -0.31; C 0.07 0.50 0.41", "film's_atoms_within_4_Å_of_that_centre": "S -0.35 2.35 -2.71; S -1.32 -1.30 -3.23; S 2.13 -0.01 -3.26; Ge 0.02 0.42 -3.89; S -3.39 1.25 -1.55; S 3.39 -0.74 1.96; S 3.26 2.30 0.18"}}}, "run_times": ["r²SCAN+rVV10 relaxation and vibrations of the free gas, in VASP (2 atoms): 667 s on 16 vCPUs (AMD EPYC).", "single points in r²SCAN+rVV10, then rev-vdW-DF2, then r²SCAN, then PBE0-D3(BJ), in VASP, 16 runs (2 to 104 atoms): 187 to 8,133 s each on 16 vCPUs (AMD EPYC, Intel Xeon).", "r²SCAN+rVV10 relaxation of the film alone, in VASP, 12 runs (102 atoms): 590 to 4,876 s each on 16 vCPUs (AMD EPYC, Intel Xeon).", "the search for sites and paths with the learned potential PET-MAD-S 1.6, 5 runs (104 atoms): 1,750 to 7,233 s each on 16 vCPUs (AMD EPYC, Intel Xeon).", "r²SCAN+rVV10 relaxation of the gas at a site, in VASP, 20 runs (104 atoms): 693 to 10,457 s each on 16 vCPUs (AMD EPYC, Intel Xeon).", "r²SCAN+rVV10 search for the saddle at a top, in VASP, 53 runs (104 atoms): 973 to 18,634 s each on 16 vCPUs (AMD EPYC, Intel Xeon).", "r²SCAN+rVV10 relaxations from both sides of the highest top, in VASP, 5 runs (104 atoms): 3,494 to 5,370 s each on 16 vCPUs (AMD EPYC, Intel Xeon).", "single points in r²SCAN+rVV10, in VASP, 10 runs (102 atoms): 663 to 1,067 s each on 16 vCPUs (AMD EPYC, Intel Xeon).", "r²SCAN+rVV10 vibrations of the gas in the held film, in VASP, 10 runs (104 atoms): 1,911 to 3,869 s each on 16 vCPUs (AMD EPYC, Intel Xeon)."]}